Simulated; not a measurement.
{"step": "OH* → H* + O*", "covered_by": "O*, 12 in the cell, or 11.9 a nm²", "face": "Rh(111)", "about": "Part of a network of reactions for the thermal atomic layer deposition of Rh on itself. The slab was cut from the crystal at rev-vdW-DF2's lattice (a = 3.811 Å), and is 6.6 Å thick, with its lowest 50% of atoms held. In rev-vdW-DF2's tests of this slab with Cl, CO and an adatom, a finer k-mesh than the energies' moved an energy of adsorption by up to 0.01 eV (0.6%), a wider cell (where the site was the same) by 0.04 eV (2.1%), and more held layers by 0.06 eV (3.0%), where the percentages are of those energies' mean size. The clean slab has no moment in rev-vdW-DF2, but r²SCAN+rVV10 has a magnetic state that is 3 meV an atom lower, which isn't used.", "method": "Plane-wave PAW DFT in our DFT code. rev-vdW-DF2 made the structures and vibrations, from starts that learned potentials proposed, and r²SCAN+rVV10, optB88-vdW and RPBE are single points on those structures. optB88-vdW is close kin to rev-vdW-DF2, so their agreement shows little. RPBE has no dispersion, so it binds large fragments too weakly, to the slab and to each other. A star marks what is adsorbed. Energies are electronic, with no zero-point energy unless they say so. PET-MAD ran with D3 dispersion. The slab is Rh64, with its lowest 32 atoms held, in a cell of 1.01 nm² by 22.5 Å, with a dipole correction. Its k-mesh is 2×2 shifted for structures and 3×3 shifted for energies, which are extrapolated from a Gaussian smearing of 0.2 eV. Each energy had a search for lower electronic states. rev-vdW-DF2's also tested for a magnet, and the other methods have spin only where it found one. In a bond or a structure the slab's atoms are marked (s) and the layer's (l), and z is from the slab's highest atom under the layer alone. Atoms count as bonded within 1.22 times the sum of their covalent radii plus 0.1 Å, and hollows of different stacking aren't told apart. Wavenumbers are with the slab held still, so by the reduced mass the stretch of a bond to one of its atoms is too low, by up to about half where that atom is much the lighter. The layer is held still too, so the stretch of a heavy atom's bond to one of its light atoms can be several times too low. The layer's copies are spectators, and whatever the equation names is added to them. Every structure has that same count, which stay whole on the slab but are arranged anew, and its energy is taken against the layer alone, as its own search arranged it, which needn't be the lowest way. What is added can squeeze the spectators into the rest of a small cell, which can cost more than on a wide face at this coverage. Only a metal atom that is added, bare or in a complex, may bond to spectators, and not if one of its ligands is their like. Any other bond to one counts as another species, and so as another step. Whether such a layer would form, or last at a process's temperature, isn't tested here. Each reactant and product is at its lowest found, in a cell of its own with the whole layer.", "the_layer_alone_in_rev-vdW-DF2": {"copies_by_their_bonds": {"O to 3 Rh": 12}}, "search": "The learned potential PET-MAD began 18 scans and 40 guesses with the bonds half made, tried tops in 112 further arrangements of the spectators, and refined the lowest. DFT tried 2 of its lowest paths, and a lower one may exist. Moves between sites, of the spectators too, are taken to be faster than the step.", "known_errors": ["Against 15 barriers of small molecules on Ru, Rh, Ir and NiAl, derived from measurements (three are those of functionals that match molecular beams, one of them RPBE), the mean absolute error was 0.41 eV (46% of the mean size) in rev-vdW-DF2, 0.50 (55%) in r²SCAN+rVV10, 0.35 (39%) in optB88-vdW and 0.16 (18%) in RPBE. On average rev-vdW-DF2 put the 7 from the gas 0.56 eV (77%) too low, the 5 splittings on the surface 0.29 eV (31%) too low and the 3 recombinations 0.28 eV (22%) too high. In rev-vdW-DF2, 29 differences between them of over 0.2 eV (0.87 on average) were 58% off, and 86% had the right sign. So rev-vdW-DF2 missed our pass mark (0.2 eV and 25%, with differences under 50% off and 85% right in sign). RPBE met it. Trends between faces are barely tested. No measured case had a halogen, a precursor or a large ligand, or was on Mo or a silicide.", "That check is of clean faces. Among spectators only two values were checked, water's binding among O on Ru and CO's barrier to burning among O on Rh (with 0.44 of a layer, against the measured 0.5), and the mean absolute error was 0.18 eV (20% of the mean size) in rev-vdW-DF2, 0.33 (37%) in r²SCAN+rVV10, 0.18 (21%) in optB88-vdW and 0.27 (30%) in RPBE. These are too few for a pass.", "A lower arrangement may exist. A fragment that is no step's reactant has seldom had such a start.", "Of 161 random states and tops on covered faces, a search twice as long from another seed found one lower by over 0.1 eV for 29 (18%), by 1.12 eV at most, and only a higher one for 25. It found one for 1 of the 2 that had none.", "In 14 random cases with no spin in the narrower cells, VASP's r²SCAN+rVV10 gave the saddles' heights over their two ends within 0.008 eV of this program's on average (1.0% of their mean size), and 0.04 eV at worst."], "outcome": "The top is a saddle that was converged on DFT's forces, with a negative curvature along its mode. DFT relaxations from its two sides gave the structures before and after it. Those could stop at 0.05 eV/Å, so either may be a shelf and no true minimum.", "top_above_the_reactants_eV": {"covered": {"rev-vdW-DF2": 1.49, "r²SCAN+rVV10": 1.47, "optB88-vdW": 1.55, "RPBE": 1.6, "range": "0.13 eV, 9% of their mean size (0.08 eV without RPBE)"}, "clean": {"rev-vdW-DF2": 1.0, "r²SCAN+rVV10": 1.11, "optB88-vdW": 1.05, "RPBE": 0.97}}, "top_above_the_products_eV": {"covered": {"rev-vdW-DF2": 0.88, "r²SCAN+rVV10": 1.02, "optB88-vdW": 0.89, "RPBE": 0.96, "range": "0.14 eV, 15% of their mean size (0.14 eV without RPBE)"}, "clean": {"rev-vdW-DF2": 1.29, "r²SCAN+rVV10": 1.4, "optB88-vdW": 1.3, "RPBE": 1.27}}, "reaction_energy_eV": {"covered": {"rev-vdW-DF2": 0.61, "r²SCAN+rVV10": 0.46, "optB88-vdW": 0.66, "RPBE": 0.64, "range": "0.20 eV, 34% of their mean size (0.20 eV without RPBE)", "signs": "agree"}, "clean": {"rev-vdW-DF2": -0.29, "r²SCAN+rVV10": -0.29, "optB88-vdW": -0.25, "RPBE": -0.3}}, "rise_of_the_top_from_the_clean_face_eV": {"rev-vdW-DF2": 1.31, "r²SCAN+rVV10": 1.22, "optB88-vdW": 1.31, "RPBE": 1.36, "range": "0.14 eV, 11% of their mean size (0.09 eV without RPBE)", "signs": "agree"}, "rates": {"about": "By transition-state theory, at kT/h over the highest in free energy of the top and the two sides, with no tunnelling, diffusion or count of equivalent paths. Where two fragments meet, a constant is per site, and is to be multiplied by both coverages. The adsorbate's atoms vibrate harmonically on a rigid slab, with imaginary modes and those under 50 cm⁻¹ raised to that, which understates the entropy of what is loosely bound. They leave out the layer's own vibrations and the entropy of its arrangements.", "°C": [200, 300, 400], "forward": {"rev-vdW-DF2_zero_point_change_to_the_top_eV": -0.18, "rev-vdW-DF2_prefactor_over_the_top_at_300_°C_per_s": "6.1e+12", "log10_rate_constant_per_s": {"rev-vdW-DF2": [-1.2, 1.3, 3.1], "r²SCAN+rVV10": [-1.0, 1.4, 3.2], "optB88-vdW": [-1.9, 0.7, 2.6], "RPBE": [-2.4, 0.3, 2.2], "range": [1.4, 1.1, 1.0], "range_without_RPBE": [0.9, 0.7, 0.6]}}, "backward": {"rev-vdW-DF2_zero_point_change_to_the_top_eV": -0.07, "rev-vdW-DF2_prefactor_over_the_top_at_300_°C_per_s": "1.3e+13", "log10_rate_constant_per_s": {"rev-vdW-DF2": [4.5, 6.1, 7.2], "r²SCAN+rVV10": [3.0, 4.8, 6.1], "optB88-vdW": [4.3, 5.9, 7.1], "RPBE": [3.6, 5.3, 6.6], "range": [1.5, 1.3, 1.1], "range_without_RPBE": [1.5, 1.3, 1.1]}}}, "in_rev-vdW-DF2": {"apart": {"OH*": "O to 2 Rh", "H*": "H to 3 Rh", "O*": "O to 3 Rh"}, "along_the_path": {"before": {"eV_against_the_top_on_the_structures_mesh": -1.41, "parting_O1–H2_Å": 0.98, "bonded": "O to 2 Rh"}, "top": {"eV_against_the_top_on_the_structures_mesh": 0.0, "parting_O1–H2_Å": 1.44, "bonded": "O to 3 Rh; H to 1 Rh"}, "after": {"eV_against_the_top_on_the_structures_mesh": -0.81, "parting_O1–H2_Å": 2.61, "bonded": "O to 3 Rh; H to 3 Rh"}}, "at_the_top": {"bonds_to_the_slab_Å": {"O1–Rh(s)": [2.01, 2.02, 2.31], "H2–Rh(s)": [1.76]}, "bader_charge_e": -0.5, "bader_charges_e": {"O1": -0.71, "H2": 0.2}, "work_function_eV": {"the_layer_alone": 6.73, "with_it": 6.65}, "wavenumbers_cm-1": "1172i 268 405 509 618 1129", "to_the_nearest_spectators_Å": ["H2–O(l) 2.63", "O1–O(l) 2.72", "O1–O(l) 2.87"], "structure_Å": "O1 0.00 0.00 1.28; H2 -1.30 -0.62 1.19; Rh(s) 0.33 -1.37 -0.15; Rh(s) -1.04 0.99 -0.15; Rh(s) 1.64 0.98 -0.03; Rh(s) -2.29 -1.25 -0.12; O(l) -3.54 -2.00 1.18; O(l) -1.06 2.50 1.11; O(l) 0.35 -2.84 1.19"}}, "run_times": ["a search for a fragment's layers with the learned potential PET-MAD (84 atoms): 712 s on 16 vCPUs (AMD EPYC).", "anneals by molecular dynamics, and relaxations with a learned potential, and not DFT (76 atoms): 110 s on one shared H100.", "relaxations with a learned potential, and not DFT (76 atoms): 1 s on one shared H100.", "rev-vdW-DF2 relaxation of a slab in our DFT code, 4 runs (76 atoms): 27 to 43 s each on 16 vCPUs (AMD EPYC).", "rev-vdW-DF2 single point on a slab in our DFT code, with a search for lower electronic states, 3 runs (76 to 78 atoms): 16 to 229 s each on 16 vCPUs (AMD EPYC).", "a search for a fragment's poses with the learned potential PET-MAD (66 atoms): 67 s on 16 vCPUs (AMD EPYC).", "a search for a step's saddles with the learned potential PET-MAD, 2 runs (66 to 78 atoms): 417 to 516 s each on 16 vCPUs (AMD EPYC).", "a search for a fragment's poses among spectators with the learned potential PET-MAD (78 atoms): 112 s on 16 vCPUs (AMD EPYC).", "rev-vdW-DF2 search for a saddle and its ends in our DFT code, with the learned potential PET-MAD choosing the steps (78 atoms): 420 s on 16 vCPUs (AMD EPYC).", "r²SCAN+rVV10 single point on a slab in our DFT code, with a search for lower electronic states, 2 runs (76 to 78 atoms): 114 to 124 s each on 16 vCPUs (AMD EPYC).", "optB88-vdW single point on a slab in our DFT code, with a search for lower electronic states, 2 runs (76 to 78 atoms): 37 to 46 s each on 16 vCPUs (AMD EPYC).", "RPBE single point on a slab in our DFT code, with a search for lower electronic states, 2 runs (76 to 78 atoms): 30 to 36 s each on 16 vCPUs (AMD EPYC).", "rev-vdW-DF2 force constants of an adsorbate by finite differences in our DFT code (78 atoms): 177 s on 16 vCPUs (AMD EPYC)."]}